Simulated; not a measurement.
{"formula": "WCo3", "space_group": "I4/mmm", "property": "orbital make-up of the electronic states", "method": {"name": "r²SCAN, with Löwdin's projections of the states", "program": "our DFT code", "known_error": "In our tests on 61 crystals, our DFT code and VASP agreed within 0.05 eV on a centre and 1 point on a share nine times in ten, but another choice of orbitals often changes a share by 10 to 60% of itself, and typically moves a centre by 0.1 eV, or by 0.3 for an early metal's d and 0.7 for a metal's p."}, "notes": ["Our DFT code projects the states on free atoms' orbitals, made orthogonal by Löwdin's method, and our own script averages over energy, so counts and shares are approximate.", "A shell's centre is the mean energy of the middle 80% of its filled states, over all its element's atoms, and its marks are the means around their 10% and 90% points. Its count includes its share of the bonds, so a formally empty shell has one too.", "Energies are from the Fermi level, and states are counted down to −12 eV, or −17 for W 5d. A shell may have gaps between its marks, so its centre is a mean and needn't be a level. Weight in a distant band can pull a mark far out, and the centre too.", "Densities of states are of both spins, and are converged to about 5%, except beside narrow peaks and in dips. Those at the Fermi level are averaged over about 0.1 eV, so beside a steep edge they take in its tail.", "The rest of the states lies in shells that aren't named, such as most elements' outer s, or in no orbital, as between the atoms. Most metals' empty p shells aren't projected on, so their neighbours' counts and shares take in part of that weight.", "These states are calculated without spin–orbit coupling, which would split W 5d.", "The remaining notes are on the crystal's structure and ground state.", "r²SCAN puts the magnetic metals Cr, Fe and Co too low in energy beside many of their compounds, so one that has been made can seem unstable, most of all where that element is among its competing phases.", "r²SCAN can give a metal moments that are too large, or that the real one lacks, and can choose the wrong order."], "values": {"filled_shells": {"W 5d": {"electrons_per_atom": 5.0, "centre_eV": -3.49, "lower_mark_eV": -5.4, "upper_mark_eV": -1.1}, "Co 3d": {"electrons_per_atom": 7.8, "centre_eV": -2.19, "lower_mark_eV": -4.4, "upper_mark_eV": -0.6}}, "states_at_the_fermi_level_per_eV_per_atom": 0.57, "mean_states_per_eV_per_atom_in_ranges_from_the_fermi_level": {"−1.5 to 0 eV": 1.61, "−0.3 to 0 eV": 0.88, "0 to 0.3 eV": 0.43, "0 to 1.5 eV": 0.82}, "shares_at_the_fermi_level_percent": {"Co 3d": 76, "W 5d": 14, "the rest": 10}, "states_at_the_fermi_level_per_eV_per_atom_of_its_element": {"W 5d": 0.33, "Co 3d": 0.57}}, "structure": {"cell": {"a": 3.602, "c": 7.093}, "sites": [["W", "2a", 0, 0, 0], ["Co", "2b", 0, 0, 0.5], ["Co", "4d", 0, 0.5, 0.25]], "relaxed_in": "r²SCAN", "starting_structure": "a calculated one from the Open Quantum Materials Database"}, "ground_state": {"method": "r²SCAN", "program": "our DFT code", "energy_above_hull_meV_per_atom": 137, "magnetic_order": "ferromagnetic"}, "notes_on_the_results": {"notes": ["Within 1.5 eV of the Fermi level the density of states, per eV and atom and averaged over about 0.1 eV, is highest (2.13) at −1.10 eV. Within 1.5 eV of the Fermi level it is lowest (0.41) at +0.25 eV.", "The remaining notes are on the crystal's structure and ground state.", "Another structure of this formula, a measured one (COD 1524836) in space group P6_3/mmc, lies 49 meV per atom below the crystal."]}, "run_times": {"this_property": ["Our DFT code, r²SCAN single point with density of states (4 atoms, 11×11×11 k-mesh, 20×20×20 k-mesh for the density of states, spin-polarised): 23 s on 16 vCPUs (AMD EPYC)."]}}